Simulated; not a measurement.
{"formula": "NpCoBeP2", "space_group": "I-4m2", "property": "Mössbauer parameters", "of": {"nucleus": "237Np"}, "method": {"name": "r²SCAN", "program": "dft", "known_error": "In our tests its isomer shifts missed 6 measured ones by 6 mm/s on average, of a range of 92."}, "notes": ["The parameters are for atoms at rest. They are calculated with harder PAW data than usual. Velocities are for the γ ray of 59.54 keV. The coupling is eQVzz, for the ground level's tabulated quadrupole moment Q of +3886 mb (Stone, IAEA, INDC(NDS)-0833, 2021).", "The isomer shift is against NpAl₂, from the density at the nucleus by a straight line that is fitted to the measured shifts of 6 sites. So few sites, of which only one is in a metal, make the known error itself unsure. The one of Np(VI) was missed by 16 mm/s when it was left out of the fit. We haven't compared this nucleus's calculated couplings with measured ones.", "Spin–orbit coupling is left out, which can move the gradients at and beside Np. In our tests it moved some heavy elements' by next to nothing, and Bi's in Bi₂Se₃ by over half.", "The gradients are those of the magnetic state, whose order, uneven filling of the orbitals or slight distortion can give a site a gradient or an asymmetry that the structure's symmetry forbids.", "The remaining notes are on the crystal's structure and ground state.", "r²SCAN puts the magnetic metals Cr, Fe and Co too low in energy beside many of their compounds, so one that has been made can seem unstable, most of all where that element is among its competing phases.", "A partly filled 5f shell has several states in r²SCAN, and a calculation can end in one that is up to 0.1 eV per atom above the lowest, with another gap and another ranking of the magnetic orders. In our tests, r²SCAN's volumes for metals with moments on uranium, plutonium or americium ran from 6% too small to 15% too large.", "The ground state's moments on neptunium are the spins alone, without the orbital moments that spin–orbit coupling brings. The real moments on neptunium, and their order, may be quite different, and in many such metals they vanish.", "DFT can miss strong correlation in the 5f bands of neptunium, so the real states at the Fermi level may be quite different.", "r²SCAN can give a metal moments that are too large, or that the real one lacks, and can choose the wrong order."], "caution": "The crystal's structure or ground state is in some doubt; see the notes after the results.", "structure": {"cell": {"a": 3.638, "c": 10.728}, "sites": [["Np", "2a", 0, 0, 0], ["Co", "2c", 0, 0.5, 0.25], ["Be", "2d", 0, 0.5, 0.75], ["P", "4e", 0, 0, 0.3656]], "relaxed_in": "r²SCAN", "starting_structure": "a calculated one from the Alexandria database"}, "values": {"sites": {"Np": {"isomer_shift_mm_per_s": 14, "quadrupole_coupling_mm_per_s": null}}}, "ground_state": {"method": "r²SCAN", "program": "dft", "energy_above_hull_meV_per_atom": 65, "magnetic_order": "ferromagnetic", "kind_of_order_is_decided_in_this_method": false}, "notes_on_the_results": {"notes": ["At Np the calculation gives a quadrupole coupling eQVzz of +15.21 mm/s, from Vzz = +7.77 along c and η = 0.77, with Vzz in 10²¹ V/m².", "No quadrupole coupling is given as a value, since the f shell may be partly filled, and this calculation can't be relied on for which of its orbitals are filled.", "No hyperfine field is given, since at Np it usually comes mostly from the 5f electrons' orbital moment, which needs spin–orbit coupling.", "The remaining notes are on the crystal's structure and ground state.", "The magnetic order is undecided, since an order that lay near or below parallel spins in rougher runs has no final run on this structure.", "A distortion to a lower symmetry strains the crystal by up to 0.5%, which is averaged out in the structure that is given.", "Spin–orbit coupling takes the ground state's density of states at the Fermi level from 0.50 to 0.64 per eV per atom."]}, "run_times": {"this_property": ["r²SCAN single point with electric field gradients, 2 runs (10 atoms, spin-polarised, 800 eV cutoff): 8.3 min (1,470 k-points) and 17 min (3,159 k-points) on 16 vCPUs (Intel Xeon)."]}}